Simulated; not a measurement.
{"formula": "Ni3Rh2Te8", "space_group": "C2/m", "property": "orbital make-up of the electronic states", "method": {"name": "r²SCAN, with Löwdin's projections of the states", "program": "our DFT code", "known_error": "In our tests on 61 crystals, our DFT code and VASP agreed within 0.05 eV on a centre and 1 point on a share nine times in ten, but another choice of orbitals often changes a share by 10 to 60% of itself, and typically moves a centre by 0.1 eV, or by 0.3 for an early metal's d and 0.7 for a metal's p."}, "notes": ["Our DFT code projects the states on free atoms' orbitals, made orthogonal by Löwdin's method, and our own script averages over energy, so counts and shares are approximate.", "A shell's centre is the mean energy of the middle 80% of its filled states, over all its element's atoms, and its marks are the means around their 10% and 90% points. Its count includes its share of the bonds, so a formally empty shell has one too.", "Energies are from the Fermi level, and states are counted down to −12 eV, or −17 for Te 5s and Te 5p. A shell may have gaps between its marks, so its centre is a mean and needn't be a level. Weight in a distant band can pull a mark far out, and the centre too.", "Densities of states are of both spins, and are converged to about 5%, except beside narrow peaks and in dips. Those at the Fermi level are averaged over about 0.1 eV, so beside a steep edge they take in its tail.", "The rest of the states lies in shells that aren't named, such as most elements' outer s, or in no orbital, as between the atoms. Most metals' empty p shells aren't projected on, so their neighbours' counts and shares take in part of that weight.", "These states are calculated without spin–orbit coupling, which would split Te 5p."], "caution": "The crystal's structure or ground state is in some doubt; see the notes after the results.", "values": {"filled_shells": {"Ni 3d": {"electrons_per_atom": 8.9, "centre_eV": -2.37, "lower_mark_eV": -4.0, "upper_mark_eV": -1.1}, "Rh 4d": {"electrons_per_atom": 8.4, "centre_eV": -2.85, "lower_mark_eV": -5.1, "upper_mark_eV": -1.1}, "Te 5s": {"electrons_per_atom": 1.9, "centre_eV": -11.96, "lower_mark_eV": -13.2, "upper_mark_eV": -7.5}, "Te 5p": {"electrons_per_atom": 4.1, "centre_eV": -3.81, "lower_mark_eV": -6.1, "upper_mark_eV": -1.0}}, "states_at_the_fermi_level_per_eV_per_atom": 0.53, "mean_states_per_eV_per_atom_in_ranges_from_the_fermi_level": {"−1.5 to 0 eV": 0.63, "−0.3 to 0 eV": 0.57, "0 to 0.3 eV": 0.52, "0 to 1.5 eV": 0.57}, "shares_at_the_fermi_level_percent": {"Te 5p": 50, "Ni 3d": 26, "Rh 4d": 16, "Te 5s": 5, "the rest": 4}, "states_at_the_fermi_level_per_eV_per_atom_of_its_element": {"Ni 3d": 0.6, "Rh 4d": 0.55, "Te 5s": 0.042, "Te 5p": 0.43}}, "structure": {"cell": {"a": 11.015, "b": 7.945, "c": 6.644, "beta": 90.64}, "sites": [["Ni", "2a", 0, 0, 0], ["Ni", "4h", 0, 0.2528, 0.5], ["Rh", "4i", 0.2634, 0, 0.9776], ["Te", "4i", 0.1208, 0, 0.3395], ["Te", "4i", 0.3695, 0, 0.6296], ["Te", "8j", 0.1192, 0.246, 0.8427]], "relaxed_in": "r²SCAN", "starting_structure": "a calculated one from the Alexandria database"}, "ground_state": {"method": "r²SCAN", "program": "our DFT code", "energy_above_hull_meV_per_atom": 77, "magnetic_order": "antiferromagnetic", "kind_of_order_is_decided_in_this_method": false}, "notes_on_the_results": {"notes": ["Within 1.5 eV of the Fermi level the density of states, per eV and atom and averaged over about 0.1 eV, is highest (0.83) at −0.75 eV. Within 1.5 eV of the Fermi level it is lowest (0.44) at +1.30 eV.", "The remaining notes are on the crystal's structure and ground state.", "The magnetic order is undecided, since the lowest states are too close to rank with confidence. Only some starts reach its moments, and DFT often gives such a metal moments that the real one lacks, so this one's may not be real."]}, "run_times": {"this_property": ["Our DFT code, r²SCAN single point with density of states (26 atoms, 120 k-points, 540-point k-mesh for the density of states, spin-polarised): 7.6 min on 16 vCPUs (AMD EPYC)."]}}